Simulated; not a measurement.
{"formula": "TiOs3Be8", "space_group": "P3m1", "property": "optical response and colour of a metal", "method": {"name": "r²SCAN", "program": "dft", "known_error": "In our tests on 21 metals, its reflectance near 633 nm missed the measured one by 4 percentage points in the median, but by 19 to 28 in copper, TiN and AuAl₂, and in an earlier test by 38 in VN."}, "notes": ["The spectrum is that of independent particles, without local fields or spin–orbit coupling. The free electrons' damping isn't calculated, but taken as 0.1 eV. The transitions between bands are smeared by 0.1 eV, and their lifetimes, which would smooth peaks and dips, are left out.", "A reflectance is a flat surface's at normal incidence, and the colour is that of its mirror reflection in daylight. They and ε are means over polarisations. The film is free-standing and has that mean ε, and the sunlight is AM1.5G. The sphere is far smaller than the wavelength, and a value for a range is a mean over photon energy.", "The lowest plasmon is taken as the first energy at which ε₁ rises through zero with an ε₂ under 2, or under 5 if that zero is sharp. The strongest peak of energy loss can lie far higher. Over 8 eV ε₁ often grazes zero, so the plasmon can be many eV wide, and another zero could have counted. Its energy hasn't been tested against measurement."], "structure": {"cell": {"a": 4.346, "c": 7.127}, "sites": [["Ti", "1a", 0, 0, 0], ["Os", "1a", 0, 0, 0.3651], ["Os", "1b", "1/3", "2/3", 0.4978], ["Os", "1b", "1/3", "2/3", 0.8769], ["Be", "1c", "2/3", "1/3", 0.4348], ["Be", "1c", "2/3", "1/3", 0.9306], ["Be", "3d", 0.496, 0.504, 0.1913], ["Be", "3d", 0.8348, 0.1652, 0.679]], "relaxed_in": "r²SCAN", "starting_structure": "a calculated one from the Alexandria database"}, "values": {"unscreened_plasma_energy_of_free_electrons_eV": 3.74, "least_unscreened_plasma_energy_over_polarisations_eV": 2.94, "polarisation_of_plasmon_and_onset": "across c", "lowest_plasmon_eV": 22.19, "interband_onset_eV": null, "reflectance_percent": {"450 nm": 54, "550 nm": 54, "633 nm": 54, "650 nm": 55}, "permittivity_at_633_nm": {"ε1": 5.2, "ε2": 25}, "interband_ε2": {"0.5 eV": 82, "0.75 eV": 35, "1 eV": 32, "1.25 eV": 29, "1.5 eV": 24, "2 eV": 24, "3 eV": 21, "5 eV": 8.9}, "colour_CIELAB": {"L*": 79, "a*": -1, "b*": 0, "C*": 1}, "sunlight_absorbed_by_an_opaque_piece_percent": 43, "daylight_through_a_10_nm_film_percent": 17, "width_of_hyperbolic_range_eV": 0.0, "absorption_of_a_small_sphere_in_water_um2_per_um3": {"400 to 700 nm": 11, "700 to 1350 nm": 4.4}, "mean_interband_ε2_from_800_to_2500_nm": 36}, "ground_state": {"method": "r²SCAN", "program": "dft", "energy_above_hull_meV_per_atom": 17, "magnetic_order": "none"}, "notes_on_the_results": {"notes": ["The free electrons' plasma energy is 3.74 eV (4.1 across c and 2.9 along c). The plasmon is given for light polarised across c, where the crystal conducts best. That polarisation's ε₁ first rises through zero at 0.90 eV, but with an ε₂ of 33 that is too damped to count as a plasmon. The lowest zero that is sharp, or has little loss, is the plasmon at 22.19 eV.", "For light polarised across c, the ε₂ of the transitions between bands is already over 1 at 0.3 eV, the lowest energy that is looked at, so no onset is given. A clear window, in which it stays under 1 just above the plasmon, is looked for only where the plasmon lies under 5 eV.", "At 633 nm, depending on the polarisation, it reflects 53% across c and 57% along c, a contrast of 4 points.", "The absorption of a small sphere of it in water has no strong, clear peak between 0.5 and 5 eV, but rises to 61 μm² per μm³ by 5 eV. The sphere's plasmon needs ε₁ near −3.5 and a small ε₂.", "From 2.60 eV to 3.06 eV, ε₁ is negative for one polarisation and positive for another, and that is the widest of several such stretches. But to count as hyperbolic it has to be larger in size than ε₂ in both, and no such range is 0.05 eV wide. Within that stretch it comes nearest at 3.02 eV, where ε is −1.1 + 19i across c and 1.4 + 24i along c."]}, "run_times": {"this_property": ["r²SCAN single point with independent-particle optics (12 atoms, 600 k-points, 100 bands, k·p interpolation between the k-points): 99 s on 4 vCPUs (Intel Xeon)."]}}